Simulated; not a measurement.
{"property": "core-level binding energies and their shifts (XPS)", "surface": "bare Ta(110)", "species": "RuO4 (ruthenium tetroxide), after a reaction on the surface. It is split into ORu (bonded to the surface's Ta) and 3 × O (bonded to the surface's Ta). Within the adsorbate 3 Ru–O bonds opened.", "structure_from": "r²SCAN+rVV10 in our DFT code relaxed it, after a search with a learned potential. That search was for the whole adsorbate and met this product on the way, so other products may lie lower, and the barrier to it wasn't calculated. In that functional it lies at -16.89 eV from the clean slab and the free adsorbate.", "series": ["Core levels of the products of the adsorption of compounds of Ru on bare Ta(110), changing the ligands", "Core levels of the products of the adsorption of RuO4 on the close-packed faces of bare metals, changing the metal"], "slab": "The slab was cut from the bulk crystal, with 4 atomic layers. The lowest 2 are held at the bulk's places. Here its cell has 64 Ta, Ru and 4 O in all, on 1.23 nm², which makes 0.81 of the added species per nm².", "definition": "A binding energy is the energy that takes one electron out of that atom's core shell, with the other electrons relaxed and the nuclei held, as in the main line of an X-ray photoelectron spectrum (XPS). It counts from the Fermi level. For a shift from a gas, the clean face's work function is added. A shift is this line less the other, so that a positive one is a higher binding energy. Its initial-state part is the change in the depth of the shell's Kohn–Sham level without a hole, and its final-state part is the rest, which is negative where the hole is better screened. Satellites, multiplets and vibrations are left out.", "method": "Plane-wave PAW DFT in VASP 6.6.1, in r²SCAN, RPBE and PBEsol, all on that one structure, with a cutoff of 450 eV, real-space projectors, Gaussian smearing of 0.15 eV, a shifted 3×3 mesh, and the Coulomb kernel cut off across the vacuum. The PAW files are Ta_pv, Ru and O. Each energy is the difference of two self-consistent total energies, with and without the hole (ΔSCF). The hole is spherical and has no spin, and the rest of the core is frozen. The runs have no spin. The electron goes to the Fermi level. Our own classical correction, for a charge and its mirror image with the calculated dipole, takes out the repulsion of the hole's periodic images. Charges are Bader's, from critic2, and count the hole's own. They're only a rough guide to a shift, since a hole makes its atom's basin swell, and the border between two atoms of one element moves easily. So a species' gain of Bader electrons overstates what the hole draws from the slab, most of all where its atom is bonded to the surface. A bond here is a distance within about 0.4 Å of the sum of two covalent radii.", "scale": "The calculation gives only differences, so each functional is made to match one measured line of each element, which no shift depends on: Ru 3d5/2 at 280 eV from the Fermi level in ruthenium (as given by the X-Ray Data Booklet); O 1s at 539.9 eV in H2O gas (as given by Ozaki et al., 2016); Ta 4f7/2 at 21.6 eV from the Fermi level in tantalum (as given by the X-Ray Data Booklet).", "known_errors": "Our lab check was on faces of metals, clean and with atoms or small molecules. r²SCAN missed 19 measured shifts of the substrate's own top atoms by 0.07 eV on average, or 20% of their mean size (RPBE by 0.06 eV and PBEsol by 0.06 eV), and by 0.1 at most, and had the right sign in 15 of the 15 of 0.2 eV or more. It missed 34 binding energies by 0.20 eV on average, or 0.05% (RPBE by 0.26 eV and PBEsol by 0.27 eV), and by 0.7 at most. In a change of those from one species or surface to another it missed by 0.29 eV, or 23% of the changes' mean size. That met our own marks. It had no case like this one, with such a species on this sort of substrate, so these values' errors may be larger. A transition metal's own line in a compound is less sure: r²SCAN missed 6 measured shifts of Ti, Cr, Fe and Co between gases by 0.45 eV on average, or 18% (HSE06 by 0.30 eV). The scale of Ru is set in a metallic crystal, and carries over to other materials less well. On such scales r²SCAN's binding energies of gases were off from measurements by -0.1 to +0.1 eV for Sn, -1.2 to -0.3 eV for Ti, -1.1 to -0.3 eV for Cr, +0.3 to +0.4 eV for Fe and +0.2 to +0.9 eV for Co (at most 0.3%), and no other element was tested. A distance between such a line and another element's has that error too, and shifts between like compounds should be surer. On the molecules by which we chose the PAW files, r²SCAN's shifts differed on average from those of all-electron PySCF, whose whole core relaxes, by 0.34 eV for Ru (5%; 3 molecules; 0.07 eV in the final-state part alone), 0.03 eV for O (2%; 8 molecules; 0.05 eV in the final-state part alone) and 0.19 eV for Ta (6%; 3 molecules; 0.07 eV in the final-state part alone). In tests on Al, Cu or Ru, a line moved by 0.02 eV on average and 0.07 at most with the holes twice as far apart, at the same coverage (6 holes, in PBEsol); by 0.01 eV on average and 0.02 at most with a finer k-mesh (6 holes, in PBEsol); by 0.04 eV on average and 0.14 at most with a cutoff of 600 eV and exact projectors (6 holes, in r²SCAN). At the top of a tall species the holes' distance moved one by 0.11 eV. No thicker slab of a metal was tested. No shift of a surface species from a free molecule was checked against measurements, and such a one also has the error of the face's vacuum level. The lines are for this coverage, and include the field of the species in the other cells. In three PBEsol tests outside metals, a quarter of the coverage moved a line by 0.14 to 0.37 eV, or 14 to 27% of the species' change to the vacuum level. A line also depends on its structure: bonds 0.02 Å shorter moved one molecule's Hf 4f by 0.22 eV.", "substrate": {"about": "Its own lines are of a hole in a supercell of 64 atoms of the bulk crystal, at the slab's calculated lattice. The scales' crystals have lattices of their own, so even a pure metal's line can differ a little from the one that sets its scale.", "binding_energy_eV": {"Ta 4f7/2": {"r²SCAN": 21.57, "RPBE": 21.57, "PBEsol": 21.57}}, "clean_face's_work_function_eV": {"r²SCAN": 4.89, "RPBE": 4.66, "PBEsol": 4.88}, "work_function_with_the_species_in_r²SCAN_eV": 4.44}, "lines": [{"line": "Ru 3d5/2", "atom": "Ru1", "which_is": "Ru in ORu, bonded to O, and to 2 Ta of the surface", "atoms_like_it_with_itself": 1, "bond_lengths_ang": {"O": [1.97], "surface Ta": [2.36, 2.52]}, "height_over_the_clean_face's_outermost_heavy_atom_ang": 1.7, "binding_energy_eV": {"r²SCAN": 279.02, "RPBE": 279.02, "PBEsol": 279.03}, "shifts": [{"from": "free RuO4's Ru bonded to 4 O", "eV": {"r²SCAN": -11.74, "RPBE": -11.2, "PBEsol": -10.93}, "initial-state_part_in_r²SCAN_eV": -7.54, "final-state_part_in_r²SCAN_eV": -4.2}], "in_r²SCAN": {"bader_charge_without_and_with_the_hole_e": [-0.24, -0.31], "species'_gain_of_bader_electrons_with_the_hole": 1.02, "correction_for_the_hole's_images_already_included_eV": 0.0}}, {"line": "O 1s", "atom": "O2", "which_is": "O, bonded to 3 Ta of the surface", "atoms_like_it_with_itself": 3, "bond_lengths_ang": {"surface Ta": [2.01, 2.06, 2.13]}, "height_over_the_clean_face's_outermost_heavy_atom_ang": 1.2, "binding_energy_eV": {"r²SCAN": 530.54, "RPBE": 530.57, "PBEsol": 530.76}, "shifts": [{"from": "free RuO4's O bonded to Ru", "eV": {"r²SCAN": -3.89, "RPBE": -3.93, "PBEsol": -3.78}, "initial-state_part_in_r²SCAN_eV": -1.12, "final-state_part_in_r²SCAN_eV": -2.77}], "in_r²SCAN": {"bader_charge_without_and_with_the_hole_e": [-1.24, -0.82], "species'_gain_of_bader_electrons_with_the_hole": 0.63, "range_of_the_like_atoms'_initial-state_shifts_from_this_one_eV": [-0.19, 0.02], "correction_for_the_hole's_images_already_included_eV": 0.0}}, {"line": "O 1s", "atom": "O3", "which_is": "O in ORu, bonded to Ru, and to 2 Ta of the surface", "atoms_like_it_with_itself": 1, "bond_lengths_ang": {"Ru": [1.97], "surface Ta": [2.02, 2.05]}, "height_over_the_clean_face's_outermost_heavy_atom_ang": 1.6, "binding_energy_eV": {"r²SCAN": 530.5, "RPBE": 530.57, "PBEsol": 530.78}, "shifts": [{"from": "free RuO4's O bonded to Ru", "eV": {"r²SCAN": -3.93, "RPBE": -3.92, "PBEsol": -3.76}, "initial-state_part_in_r²SCAN_eV": -1.19, "final-state_part_in_r²SCAN_eV": -2.74}], "in_r²SCAN": {"bader_charge_without_and_with_the_hole_e": [-1.09, -0.74], "species'_gain_of_bader_electrons_with_the_hole": 0.74, "correction_for_the_hole's_images_already_included_eV": 0.0}}, {"line": "Ta 4f7/2", "atom": "Ta4", "which_is": "surface Ta bonded to 10 Ta, and to 3 O of the species", "atoms_like_it_with_itself": 1, "bond_lengths_ang": {"Ta": "2.99 to 3.50", "species O": [2.0, 2.05, 2.13]}, "height_over_the_clean_face's_outermost_heavy_atom_ang": 0.3, "binding_energy_eV": {"r²SCAN": 23.4, "RPBE": 23.26, "PBEsol": 23.23}, "shifts": [{"from": "the substrate's own line", "eV": {"r²SCAN": 1.83, "RPBE": 1.7, "PBEsol": 1.66}, "initial-state_part_in_r²SCAN_eV": 1.88, "final-state_part_in_r²SCAN_eV": -0.05}], "in_r²SCAN": {"bader_charge_without_and_with_the_hole_e": [1.33, 0.69], "correction_for_the_hole's_images_already_included_eV": 0.0}}, {"line": "Ta 4f7/2", "atom": "Ta5", "which_is": "surface Ta bonded to 10 Ta, and to O and Ru of the species", "atoms_like_it_with_itself": 1, "bond_lengths_ang": {"Ta": "2.86 to 3.37", "species O": [2.13], "species Ru": [2.52]}, "height_over_the_clean_face's_outermost_heavy_atom_ang": 0.1, "binding_energy_eV": {"r²SCAN": 22.46, "RPBE": 22.38, "PBEsol": 22.37}, "shifts": [{"from": "the substrate's own line", "eV": {"r²SCAN": 0.89, "RPBE": 0.82, "PBEsol": 0.8}, "initial-state_part_in_r²SCAN_eV": 0.9, "final-state_part_in_r²SCAN_eV": -0.01}], "in_r²SCAN": {"bader_charge_without_and_with_the_hole_e": [0.62, -0.12], "correction_for_the_hole's_images_already_included_eV": 0.0}}, {"line": "Ta 4f7/2", "atom": "Ta6", "which_is": "surface Ta bonded to 10 Ta, and to O of the species", "atoms_like_it_with_itself": 7, "bond_lengths_ang": {"Ta": "2.73 to 3.45", "species O": [2.01]}, "height_over_the_clean_face's_outermost_heavy_atom_ang": 0.1, "binding_energy_eV": {"r²SCAN": 22.3, "RPBE": 22.25, "PBEsol": 22.25}, "shifts": [{"from": "the substrate's own line", "eV": {"r²SCAN": 0.73, "RPBE": 0.68, "PBEsol": 0.69}, "initial-state_part_in_r²SCAN_eV": 0.76, "final-state_part_in_r²SCAN_eV": -0.03}], "in_r²SCAN": {"bader_charge_without_and_with_the_hole_e": [0.32, -0.35], "range_of_the_like_atoms'_initial-state_shifts_from_this_one_eV": [-0.09, 0.04], "correction_for_the_hole's_images_already_included_eV": 0.0}}, {"line": "Ta 4f7/2", "atom": "Ta7", "which_is": "surface Ta bonded to 10 Ta, and to Ru of the species", "atoms_like_it_with_itself": 1, "bond_lengths_ang": {"Ta": "2.69 to 3.49", "species Ru": [2.36]}, "height_over_the_clean_face's_outermost_heavy_atom_ang": -0.1, "binding_energy_eV": {"r²SCAN": 21.88, "RPBE": 21.85, "PBEsol": 21.85}, "shifts": [{"from": "the substrate's own line", "eV": {"r²SCAN": 0.32, "RPBE": 0.28, "PBEsol": 0.28}, "initial-state_part_in_r²SCAN_eV": 0.27, "final-state_part_in_r²SCAN_eV": 0.05}], "in_r²SCAN": {"bader_charge_without_and_with_the_hole_e": [0.18, -0.55], "correction_for_the_hole's_images_already_included_eV": 0.0}}], "agreement_of_the_functionals": {"shifts_whose_sign_they_agree_on": 7, "shifts_whose_sign_they_disagree_on": 0, "their_mean_span": "0.21 eV, or 6% of the shifts' mean size"}, "clean_face's_top_atoms'_binding_energies_in_r²SCAN_eV": ["Ta bonded to 10 Ta, 0.0 Å deep: 21.91", "Ta bonded to 14 Ta, 2.2 Å deep: 21.58"], "structure": {"about": "In Å, with z along the outward normal. The atoms with lines are numbered, and the rest of the species and the slab's nearest atoms follow.", "cell_ang": [[11.41, 0.0, 0.0], [-3.803, 10.757, 0.0], [0.0, 0.0, 19.0]], "atoms": ["Ru1 0.00 0.00 0.00", "O2 -1.42 2.49 -0.57", "O3 0.53 -1.89 -0.18", "Ta4 2.16 -2.04 -1.42", "Ta5 -1.77 0.69 -1.65", "Ta6 0.09 3.28 -1.64", "Ta7 1.20 0.79 -1.87", "O 1.85 -3.99 -0.60", "O 3.75 -1.20 -0.54", "Ta 3.32 -4.79 -1.70", "Ta 0.30 -4.68 -1.66", "Ta -0.81 -2.05 -1.69", "Ta 4.01 0.51 -1.63", "Ta -2.92 3.37 -1.68", "Ta 5.16 -2.20 -1.67", "Ta 2.14 2.05 -4.05", "Ta 0.19 -0.73 -4.00", "Ta -0.76 1.99 -4.00", "Ta -2.65 -0.71 -3.98", "Ta -4.64 0.70 -1.77", "Ta 1.14 4.69 -3.96", "Ta 3.05 3.30 -1.69", "Ta 3.04 -0.70 -3.98", "Ta 1.16 -3.38 -3.97", "Ta -1.71 4.69 -3.90", "Ta -3.54 -1.99 -1.70", "Ta -3.64 1.99 -3.98", "Ta 4.03 -3.39 -3.96", "Ta 2.30 5.94 -1.70"]}, "run_times": ["the ground state of a slab in VASP, in PBEsol and then RPBE and then r²SCAN (69 atoms): 1,691 s on 16 vCPUs (Intel Xeon).", "a core hole of a slab in VASP, in PBEsol and then RPBE and then r²SCAN, 7 runs (69 atoms): 1,809 to 3,157 s each on 16 vCPUs (AMD EPYC, Intel Xeon)."]}